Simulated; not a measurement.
{"formula": "HoCu3Mn4O12", "space_group": "Im-3", "property": "magnetic ground state among collinear orders", "method": {"name": "r²SCAN+U (U = 1.7 eV on Mn)", "program": "our DFT code", "known_error": "On oxides and halides with a U in our tests, it told rightly whether a magnet has a net moment or is an antiferromagnet in 158 of 184, missed measured ordered moments by 0.3 μB on average, and gave an order to 10 of 11 that really have none. Its competing phases and elements may have used one too. Put on one zero, their energies agreed within 0.13 meV per atom in nine of ten, but about one magnetic run in fifty ended in another state."}, "notes": ["The moments are spins alone, and a site's is that within a sphere whose radius is about 0.4 of its atom's shortest bond.", "The polarisation is averaged over about 0.1 eV.", "Ho is calculated as trivalent, with its 4f electrons held in the core, so their moment and levels are left out. Its PAW file is pslibrary's, regenerated with an added f projector that was set by agreement with VASP.", "r²SCAN binds monovalent Cu in oxides too weakly against divalent Cu and the metal, by about 0.1 eV for each Cu atom in our test against measurement. So it makes Cu₂O unstable against CuO and Cu, though the real one is stable."], "caution": "Some of these results are doubtful; see the notes after them.", "values": {"magnetic_order_without_4f_moments": "ferrimagnetic", "kind_of_order_is_decided_in_this_method": true, "net_moment_without_4f_moments_μB_per_formula_unit": 10.0, "magnetisation_without_4f_moments_T": 0.61, "site_moments_without_4f_moments_μB": {"Cu": -0.64, "Mn": 2.87, "O": -0.1}, "spin_polarisation_at_fermi_level_percent_without_4f_moments": 100, "whole_band_gap_of_the_insulating_spin_eV": 2.02, "list_of_orders": [{"order": "the ground state's order (spins opposed in all of the Cu–Mn pairs at 3.15 Å and none of the Mn–Mn pairs at 3.64 Å)", "energy_meV_per_magnetic_atom": -49}, {"order": "spins opposed in 2/3 of the Cu–Mn pairs at 3.15 Å and none of the Mn–Mn pairs at 3.64 Å", "energy_meV_per_magnetic_atom": -32}, {"order": "spins opposed in 1/3 of the Cu–Mn pairs at 3.15 Å and none of the Mn–Mn pairs at 3.64 Å", "energy_meV_per_magnetic_atom": -15.5}, {"order": "parallel spins", "energy_meV_per_magnetic_atom": 0}, {"order": "spins opposed in half of the Cu–Mn pairs at 3.15 Å and all of the Mn–Mn pairs at 3.64 Å", "energy_meV_per_magnetic_atom": 56}]}, "structure": {"cell": {"a": 7.247}, "sites": [["Ho", "2a", 0, 0, 0], ["Cu", "6b", 0, 0.5, 0.5], ["Mn", "8c", 0.25, 0.25, 0.25], ["O", "24g", 0, 0.1767, 0.2973]], "relaxed_in": "r²SCAN+U (U = 1.7 eV on Mn)", "starting_structure": "a calculated one from the Materials Project"}, "ground_state": {"method": "r²SCAN+U", "program": "our DFT code", "energy_above_hull_meV_per_atom": 12}, "notes_on_the_results": {"notes": ["By their coarse meshes of k-points, the list's energies can be several meV off.", "Spins are opposed in all of the Cu–Mn pairs at 3.14 Å and in none of the Cu–Cu pairs at 3.62 Å. The pairs that O bridges at over 140° are Mn–O–Mn at 3.62 Å (142°), all parallel.", "This is the lowest state found from 14 collinear starts. The list's distances and energies, per Cu or Mn atom, are from rougher runs with fewer k-points, on the structure relaxed from parallel spins. With the two compared states relaxed and with the full k-points, this state lies 53 meV per Cu or Mn atom below parallel spins. The list leaves out further states, from −12.5 up.", "The electrons with a U may settle in several states, and this is the lowest that a search found in this cell.", "It is a half-metal, with its gap in the minority spin.", "The crystal comes out as a metal with its U, which suits insulators: a U favours moments, and an order of charges or orbitals that would open a gap can be missed."]}}